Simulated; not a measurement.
{"formula": "C14H14MnN10", "space_group": "P-1", "property": "altermagnetism and spin splitting", "method": {"name": "r²SCAN+rVV10", "program": "dft", "known_error": "Its classing of a given order agreed with a second analysis for all 137 antiferromagnets in our tests, so it is as sure as the calculated order and structure."}, "notes": ["The remaining notes are on the crystal's structure and ground state.", "r²SCAN makes azides too stable beside N₂. So an azide can seem stable though the real one would release energy by giving off N₂.", "Without a U, the gap in r²SCAN+rVV10 of a compound with moments on an open d shell can be several times too narrow.", "r²SCAN+rVV10 can choose the wrong magnetic order, or give one to a crystal that really has none."], "structure": {"cell": {"a": 8.403, "b": 8.377, "c": 11.642, "alpha": 105.87, "beta": 103.66, "gamma": 94.04}, "sites": [["Mn", "2i", 0.1983, 0.018, 0.4879], ["C", "2i", 0.0126, 0.2161, 0.1613], ["C", "2i", 0.0385, 0.1253, 0.2471], ["C", "2i", 0.1223, 0.3628, 0.188], ["C", "2i", 0.1242, 0.8404, 0.9528], ["C", "2i", 0.144, 0.734, 0.0377], ["C", "2i", 0.2006, 0.6837, 0.5611], ["C", "2i", 0.2328, 0.5673, 0.6246], ["C", "2i", 0.2532, 0.4081, 0.2937], ["C", "2i", 0.2704, 0.3082, 0.3716], ["C", "2i", 0.3487, 0.6158, 0.739], ["C", "2i", 0.3834, 0.8911, 0.7181], ["C", "2i", 0.4227, 0.2718, 0.0117], ["C", "2i", 0.438, 0.165, 0.0965], ["C", "2i", 0.4301, 0.7802, 0.7867], ["N", "2i", 0.0432, 0.1376, 0.6027], ["N", "2i", 0.0822, 0.2433, 0.7016], ["N", "2i", 0.119, 0.3455, 0.7962], ["N", "2i", 0.1629, 0.1704, 0.3504], ["N", "2i", 0.2169, 0.9802, 0.9707], ["N", "2i", 0.2725, 0.8447, 0.608], ["N", "2i", 0.3103, 0.8522, 0.3607], ["N", "2i", 0.3422, 0.0276, 0.0787], ["N", "2i", 0.4124, 0.1956, 0.6047], ["N", "2i", 0.449, 0.8304, 0.3796], ["H", "2i", 0.0458, 0.9872, 0.769], ["H", "2i", 0.0317, 0.7213, 0.0687], ["H", "2i", 0.106, 0.4407, 0.127], ["H", "2i", 0.115, 0.6501, 0.4698], ["H", "2i", 0.1602, 0.6075, 0.9878], ["H", "2i", 0.1709, 0.4394, 0.5841], ["H", "2i", 0.2475, 0.7889, 0.1188], ["H", "2i", 0.3418, 0.5196, 0.316], ["H", "2i", 0.3299, 0.2108, 0.9252], ["H", "2i", 0.3716, 0.3381, 0.4549], ["H", "2i", 0.3858, 0.392, 0.0545], ["H", "2i", 0.376, 0.5247, 0.7886], ["H", "2i", 0.4383, 1.0216, 0.7547], ["H", "2i", 0.4579, 0.7002, 0.0058]], "relaxed_in": "r²SCAN+rVV10", "starting_structure": "a measured one from the Crystallography Open Database"}, "values": {"is_altermagnet": false, "largest_spin_moment_within_a_sphere_μB": 4.09}, "ground_state": {"method": "r²SCAN+rVV10", "program": "dft", "energy_above_hull_meV_per_atom": 278, "magnetic_order": "antiferromagnetic"}, "notes_on_the_results": {"notes": ["In the calculated order, spins are parallel out to 3.41 Å, and opposed in all of the Mn–Mn pairs at 5.05 Å. The real crystal's pattern can be another.", "It isn't an altermagnet, since a translation takes one spin's atoms to the other's, which makes the two spins' bands the same at every k-point. None of the orders that were searched is one.", "The remaining notes are on the crystal's structure and ground state.", "Its volume ends 6% smaller than in the measured structure from which it began. The calculation leaves out thermal and zero-point expansion."]}}